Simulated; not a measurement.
{"formula": "Li2InAlTe4", "space_group": "I-4", "property": "Bader charges", "method": {"name": "r²SCAN+rVV10, with Bader's analysis of the density", "program": "our DFT code", "known_error": "In our tests on over 100 crystals, our DFT code's and VASP's mean charges of an element differed by 0.01 e in the median, and by about 0.3 e at most, in perchlorates, where our DFT code's match a calculation with all the electrons."}, "notes": ["A Bader charge is not an oxidation state: in a salt it's usually smaller, and in an alloy it also counts how the atoms share the space.", "Our own script averages the atoms' charges, and gives any maximum of the density on a bond between two like atoms of a non-metal or metalloid to those atoms.", "The values leave out spin–orbit coupling.", "The remaining notes are on the crystal's structure and ground state.", "The gap in r²SCAN+rVV10 is typically 20 to 30% too narrow, by our tests.", "With spin–orbit coupling a gap in r²SCAN+rVV10 is usually too narrow, so it needn't be nearer the real one than the gap without."], "values": {"mean_charges_e": {"Li": 0.87, "In": 0.86, "Al": 2.02, "Te": -1.16}, "mean_basin_volumes_Å3": {"Li": 4.0, "In": 24.4, "Al": 8.3, "Te": 52.1}}, "structure": {"cell": {"a": 6.399, "c": 12.169}, "sites": [["Li", "2a", 0, 0, 0], ["Li", "2c", 0, 0.5, 0.25], ["In", "2b", 0, 0, 0.5], ["Al", "2d", 0, 0.5, 0.75], ["Te", "8g", 0.2365, 0.2547, 0.8694]], "relaxed_in": "r²SCAN+rVV10", "starting_structure": "a calculated one, made by putting other elements into a structure from the Materials Project or the Crystallography Open Database and relaxing it with the learned potential PET-OMat"}, "ground_state": {"method": "r²SCAN+rVV10", "program": "our DFT code", "energy_above_hull_meV_per_atom": 0, "magnetic_order": "none"}, "run_times": {"this_property": ["Our DFT code, r²SCAN+rVV10 single point with Bader charges (8 atoms, 144 k-points): 34 s on 4 vCPUs (Intel Xeon)."]}}